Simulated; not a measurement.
{"material": "amorphous Al₅₄Hf₂₅La₂₁ oxide", "nominal_atomic_percent": {"Al": 20.57, "Hf": 9.52, "La": 8.0, "O": 61.9}, "how_its_cells_were_made": "The learned potential PET-MAD-S 1.6 cooled 6 melts of about 98 atoms (starting temperature 4000 to 4400 K) at 89 to 96 K/ps, with its pressure corrected to DFT's, to 45% of their starting temperature, and then to 300 K in a few ps. VASP, in r²SCAN+rVV10 without spin, then relaxed each glass's atoms and volume at 0 K. Springs kept the hot anions from pairing. So fast a quench leaves more disorder than a real glass has, and the composition may really crystallise or unmix.", "cell": "Number 4 of 6. One cell's values scatter about the glass's.", "atoms_in_the_cell": {"Al": 21, "Hf": 10, "La": 7, "O": 62}, "structure": {"method": "A learned potential's quench, last relaxed in r²SCAN+rVV10 by our DFT code.", "cubic_cell_side_angstrom": 10.772, "positions_angstrom": {"Al": [[7.47, 5.47, 8.28], [8.01, 1.46, 1.21], [10.23, 8.12, 5.96], [5.34, 4.35, 3.92], [2.47, 7.92, 4.41], [7.13, 8.31, 7.54], [5.24, 4.36, 9.88], [4.85, 7.05, 2.55], [4.45, 9.78, 4.44], [6.38, 0.54, 6.78], [7.35, 9.32, 4.52], [1.84, 6.56, 6.93], [1.97, 1.21, 7.3], [3.53, 2.02, 0.53], [0.86, 5.61, 4.14], [1.58, 6.22, 0.83], [3.82, 9.91, 7.06], [7.44, 3.04, 7.46], [5.48, 1.24, 9.86], [2.42, 8.98, 1.39], [2.76, 4.43, 2.34]], "Hf": [[9.34, 0.09, 7.02], [1.83, 4.15, 9.49], [7.57, 2.01, 4.22], [10.6, 2.8, 3.42], [5.58, 10.32, 1.69], [2.89, 1.74, 3.84], [8.1, 9.78, 10.11], [7.55, 6.99, 0.55], [4.96, 7.06, 6.14], [9.54, 4.29, 0.22]], "La": [[4.27, 3.28, 6.79], [10.37, 7.45, 9.13], [10.41, 9.97, 2.83], [0.33, 0.89, 10.14], [4.41, 7.45, 9.56], [8.38, 6.13, 3.83], [10.45, 3.45, 6.98]], "O": [[3.81, 0.05, 3.15], [9.19, 8.24, 0.23], [10.17, 9.82, 5.52], [10.75, 3.44, 1.56], [8.85, 5.76, 1.56], [5.83, 5.88, 10.56], [8.56, 1.81, 7.83], [2.78, 1.45, 5.8], [4.18, 8.42, 1.5], [3.09, 9.12, 5.58], [2.19, 2.3, 10.29], [4.99, 2.79, 10.58], [5.0, 8.79, 7.75], [6.55, 2.31, 6.13], [8.13, 2.97, 0.36], [6.66, 1.12, 2.43], [4.99, 10.66, 5.9], [7.16, 8.11, 9.37], [7.41, 10.13, 7.77], [9.22, 0.2, 0.7], [6.77, 8.99, 0.87], [6.87, 0.59, 10.66], [6.55, 6.79, 2.39], [2.12, 2.94, 7.75], [4.32, 5.3, 2.77], [3.45, 6.82, 7.45], [1.75, 8.65, 3.02], [5.42, 1.29, 8.15], [2.16, 6.33, 5.19], [9.35, 2.24, 5.15], [9.01, 1.68, 2.75], [9.77, 9.95, 8.86], [1.36, 10.3, 0.95], [6.31, 6.58, 7.62], [1.81, 3.79, 3.84], [1.56, 5.94, 2.54], [6.4, 3.99, 8.56], [10.23, 4.57, 4.42], [3.8, 4.71, 8.95], [0.96, 1.16, 3.53], [7.04, 3.92, 3.75], [2.72, 10.67, 8.13], [5.94, 9.55, 3.53], [0.8, 7.93, 7.09], [2.07, 7.73, 0.12], [7.61, 0.13, 5.34], [10.57, 7.06, 4.6], [8.6, 8.62, 3.57], [8.87, 7.78, 7.1], [1.02, 5.35, 7.86], [8.5, 5.76, 9.67], [2.71, 4.88, 0.56], [3.27, 2.71, 2.06], [0.26, 1.11, 7.44], [4.27, 7.69, 4.12], [6.64, 8.21, 5.71], [4.3, 0.43, 0.25], [8.35, 4.52, 7.07], [4.49, 2.92, 4.42], [0.42, 5.63, 10.47], [5.23, 5.26, 5.45], [10.61, 3.32, 9.44]]}}, "density": {"method": "The volume that VASP's r²SCAN+rVV10 gave after the learned potential's quench.", "known_error": "It was 4% from the measured density (root mean square) in 45 oxide glasses and dense films.", "g_per_cm3": 5.73}, "thermal_conductivity": {"method": "Calculated by the harmonic theory of Allen and Feldman, in r²SCAN+rVV10 without spin, by our plane-wave PAW DFT code. That relaxed the cell's atoms again at its volume, to 0.003 eV/Å, and found its force constants by perturbation theory, at 500 eV and Γ. They were interpolated to 4×4×4 wavevectors, with the long-ranged forces of the Born charges. A mode's diffusivity sums its couplings to the others by the heat flux, and we gave that sum's delta function a Gaussian's standard deviation of 1.3 meV, which is four spacings of the lower half of the modes. The modes have Bose–Einstein statistics, and the structure is frozen at every temperature. Anharmonicity, the long free paths of sound waves, any electrons' heat and a film's interfaces are left out.", "known_error": "It usually reads low, and it failed its check on films. For about 55 bulk oxide glasses at room temperature, it gave a median 0.8 of the measured value, and 0.65 to 1.1 for eight in ten. About a quarter of those were measured as diffusivities, which we multiplied by our own heat capacities. For 19 oxide and nitride films the median was 0.8 too, but that range was 0.5 to 1.6, and it predicted the changes between one laboratory's films no better than assuming none. In–Zn and In–Ga–Zn oxides read 0.45 to 0.75, and no oxide of Hf or Zr could be checked. Other temperatures are nearly unchecked, and the cold values can be much lower still, as Si₃N₄'s was at 100 K.", "at_300_k_w_per_m_k": 0.837, "along_x_y_and_z_at_300_k_w_per_m_k": [0.827, 0.874, 0.81], "by_temperature_w_per_m_k": {"100 K": 0.374, "150 K": 0.543, "200 K": 0.672, "250 K": 0.767, "300 K": 0.837, "400 K": 0.927, "500 K": 0.978, "600 K": 1.01}}, "dielectric_response": {"method": "Perturbation theory in r²SCAN+rVV10 by our DFT code, on a shifted 2×2×2 mesh, with the ions' part from the harmonic modes at Γ. One soft mode can dominate that part in a cell.", "known_error": "These weren't themselves checked against measurements. In 356 oxide cells both constants were a median 2% above those of a method in VASP, whose static constant erred by about 25% against measured oxides. That one was 1.6 to 1.8 times too high for five of nine films with much La or Zr, and only 0.4 to 0.6 of the four highest measured constants, those of Nb₂O₅, SrTa₂O₆, LaLuO₃ and a bismuth borate.", "electronic_dielectric_constant": 3.52, "static_dielectric_constant": 15.0, "mean_born_charges_e": {"Al": 2.8, "Hf": 4.65, "La": 4.05, "O": -2.16}}, "run_times": ["r²SCAN+rVV10 relaxation, perturbation theory with a field and Allen–Feldman sums in our DFT code (100 atoms): 557 s on 16 vCPUs (AMD EPYC)."]}